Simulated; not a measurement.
{"formula": "HgIn2Te4", "space_group": "I-4", "property": "Bader charges", "method": {"name": "r²SCAN+rVV10, with Bader's analysis of the density", "program": "our DFT code", "known_error": "In our tests on over 100 crystals, our DFT code's and VASP's mean charges of an element differed by 0.01 e in the median, and by about 0.3 e at most, in perchlorates, where our DFT code's match a calculation with all the electrons."}, "notes": ["A Bader charge is not an oxidation state: in a salt it's usually smaller, and in an alloy it also counts how the atoms share the space.", "Our own script averages the atoms' charges, and gives any maximum of the density on a bond between two like atoms of a non-metal or metalloid to those atoms.", "The values leave out spin–orbit coupling.", "The remaining notes are on the crystal's structure and ground state.", "Without spin–orbit coupling, a narrow gap in r²SCAN+rVV10 of a compound of Sb, Te, Hg or Tl can be too wide as well as too narrow.", "With spin–orbit coupling a gap in r²SCAN+rVV10 is usually too narrow, so it needn't be nearer the real one than the gap without."], "structure": {"cell": {"a": 6.284, "c": 12.457}, "sites": [["Hg", "2a", 0, 0, 0], ["In", "2b", 0, 0, 0.5], ["In", "2c", 0, 0.5, 0.25], ["Te", "8g", 0.2221, 0.2732, 0.6383]], "relaxed_in": "r²SCAN+rVV10", "starting_structure": "a measured one from the Crystallography Open Database"}, "values": {"mean_charges_e": {"Hg": 0.14, "In": 0.8, "Te": -0.44}, "mean_basin_volumes_Å3": {"Hg": 29.4, "In": 24.6, "Te": 41.8}}, "ground_state": {"method": "r²SCAN+rVV10", "program": "our DFT code", "energy_above_hull_meV_per_atom": 0, "magnetic_order": "none"}, "run_times": {"this_property": ["Our DFT code, r²SCAN+rVV10 single point with Bader charges (7 atoms, 144 k-points): 29 s on 4 vCPUs (AMD EPYC)."]}}